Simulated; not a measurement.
{"fragment": "TaF5", "formula": "TaF5", "covered_by": "Cl*, 12 in the cell, or 7.9 a nm²", "face": "TaSi₂(10-12)", "about": "Part of a network of reactions for the thermal atomic layer deposition of TaSi2 on itself. The slab was cut from the crystal at rev-vdW-DF2's lattice (a = 4.800, c = 6.586 Å), and is 7.6 Å thick, with its lowest 52% of atoms held and Si outermost. In rev-vdW-DF2 it had the lowest surface energy of 24 endings of 6 low-index faces that aren't polar, each in its smallest cell, at chemical potentials midway between those of the film's equilibria with its two neighbouring solids. In rev-vdW-DF2's tests of this slab with Cl, CO and an adatom, a finer k-mesh than the energies' moved an energy of adsorption by up to 0.009 eV (0.6%), a wider cell (where the site was the same) by 0.01 eV (0.7%), and more held layers by 0.06 eV (3.8%), where the percentages are of those energies' mean size.", "method": "Plane-wave PAW DFT in our DFT code. rev-vdW-DF2 made the structures and vibrations, from starts that learned potentials proposed, and r²SCAN+rVV10, optB88-vdW and RPBE are single points on those structures. optB88-vdW is close kin to rev-vdW-DF2, so their agreement shows little. RPBE has no dispersion, so it binds large fragments too weakly, to the slab and to each other. A star marks what is adsorbed. Energies are electronic, with no zero-point energy unless they say so. PET-MAD ran with D3 dispersion. The slab is Ta27Si60, with its lowest 45 atoms held, in a cell of 1.53 nm² by 25 Å, with a dipole correction. Its k-mesh is 2×2 shifted for structures and 3×3 shifted for energies, which are extrapolated from a Gaussian smearing of 0.2 eV. Each energy had a search for lower electronic states. rev-vdW-DF2's also tested for a magnet, and the other methods have spin only where it found one. In a bond or a structure the slab's atoms are marked (s) and the layer's (l), and z is from the slab's highest atom under the layer alone. Atoms count as bonded within 1.22 times the sum of their covalent radii plus 0.1 Å, and hollows of different stacking aren't told apart. Wavenumbers are with the slab held still, so by the reduced mass the stretch of a bond to one of its atoms is too low, by up to about half where that atom is much the lighter. The layer is held still too, so the stretch of a heavy atom's bond to one of its light atoms can be several times too low. The layer's copies are spectators, and whatever the equation names is added to them. Every structure has that same count, which stay whole on the slab but are arranged anew, and its energy is taken against the layer alone, as its own search arranged it, which needn't be the lowest way. What is added can squeeze the spectators into the rest of a small cell, which can cost more than on a wide face at this coverage. Only a metal atom that is added, bare or in a complex, may bond to spectators, and not if one of its ligands is their like. Any other bond to one counts as another species, and so as another step. Whether such a layer would form, or last at a process's temperature, isn't tested here.", "the_layer_alone_in_rev-vdW-DF2": {"copies_by_their_bonds": {"Cl to 1 Si and 1 Ta": 6, "Cl to 1 Si": 5, "Cl to 2 Ta": 1}, "it_rebuilds_the_face": "It moves atoms of the slab by up to about 1.3 Å."}, "known_errors": ["Against 9 binding energies of H, O and small molecules on Ru, Rh and Ir, derived from measurements, the mean absolute error was 0.33 eV (29% of the mean size) in rev-vdW-DF2, 0.49 (43%) in r²SCAN+rVV10, 0.33 (29%) in optB88-vdW and 0.29 (25%) in RPBE. In rev-vdW-DF2, all of them were too strong. RPBE's error is mostly that of NH₃ and two alkanes, which it binds too weakly or not at all. In rev-vdW-DF2, 7 differences between them of over 0.2 eV (0.61 on average) were 25% off, and 100% had the right sign. So rev-vdW-DF2 missed our pass mark (0.2 eV and 25%, with differences under 50% off and 85% right in sign). Trends between faces are barely tested. No measured case had a halogen, a precursor or a large ligand, or was on Mo or a compound.", "In all 26 whole reactions that were checked against tabulated enthalpies (of metal halides, carbonyls and RuO₄), all four methods put the way from the gaseous precursor to the film too far uphill, by a mean 1.6 to 1.9 eV a molecule (47% to 57% of the mean size). Their spread doesn't show this error, and how it's shared among the steps is unknown.", "That check is of clean faces. Among spectators only two values were checked, water's binding among O on Ru and CO's barrier to burning among O on Rh (with 0.44 of a layer, against the measured 0.5), and the mean absolute error was 0.18 eV (20% of the mean size) in rev-vdW-DF2, 0.33 (37%) in r²SCAN+rVV10, 0.18 (21%) in optB88-vdW and 0.27 (30%) in RPBE. These are too few for a pass.", "A lower arrangement may exist. A fragment that is no step's reactant has seldom had such a start.", "Of 161 random states and tops on covered faces, a search twice as long from another seed found one lower by over 0.1 eV for 29 (18%), by 1.12 eV at most, and only a higher one for 25. It found one for 1 of the 2 that had none.", "In 14 random cases with no spin in the narrower cells, VASP's r²SCAN+rVV10 gave the saddles' heights over their two ends within 0.008 eV of this program's on average (1.0% of their mean size), and 0.04 eV at worst."], "search": "The learned potential PET-MAD relaxed 112 starts, and then 96 changes to the lowest. The starts brought the free molecule down onto the layer or into a hole in it, or took its poses from the clean face, so a lower form may lie behind a barrier. Some were set aside, as one of the slab's atoms left its site (17 starts); a spectator rose out of contact with the slab (11 starts). Another learned potential relaxed the lowest again. DFT relaxed 4 of the proposed structures.", "reaction": "TaF5(g) → TaF5*", "its_energy_eV": {"covered": {"rev-vdW-DF2": -0.44, "r²SCAN+rVV10": -0.59, "optB88-vdW": -0.59, "RPBE": 0.28, "range": "0.87 eV, 183% of their mean size (0.15 eV without RPBE)", "signs": "differ, but only by RPBE's"}, "clean": {"rev-vdW-DF2": -0.72, "r²SCAN+rVV10": -0.92, "optB88-vdW": -0.85, "RPBE": 0.06}}, "rise_from_the_clean_face_eV": {"rev-vdW-DF2": 0.28, "r²SCAN+rVV10": 0.33, "optB88-vdW": 0.27, "RPBE": 0.23, "range": "0.10 eV, 36% of their mean size (0.06 eV without RPBE)", "signs": "agree"}, "in_rev-vdW-DF2": {"bonded": "it lies clear of the slab; Ta to a spectator's Cl", "bonded_on_the_clean_face": "Ta to 1 Si; F to 1 Ta", "bonds_to_the_slab_Å": "none, and the nearest contact is 3.39 Å", "own_bonds_Å": {"Ta1–F2": 1.85, "Ta1–F3": 1.91, "Ta1–F4": 1.89, "Ta1–F5": 1.9, "Ta1–F6": 1.88}, "bader_charge_e": -0.12, "bader_charges_e": {"Ta1": 3.08, "F2": -0.6, "F3": -0.68, "F4": -0.65, "F5": -0.65, "F6": -0.63}, "work_function_eV": {"the_layer_alone": 5.41, "with_it": 5.79}, "wavenumbers_cm-1": "19 28 51 53 86 89 103 183 198 209 216 225 290 593 620 632 671 695", "to_the_nearest_spectators_Å": ["Ta1–Cl(l) 2.75", "F5–Cl(l) 2.99", "F3–Cl(l) 3.13"], "structure_Å": "Ta1 0.00 0.00 3.96; F2 -1.19 -0.56 5.25; F3 -0.95 -0.45 2.37; F4 0.93 -1.63 3.76; F5 -0.67 1.76 3.79; F6 1.43 0.66 4.98; Cl(l) 1.76 0.89 2.04; Cl(l) -2.26 2.10 1.27; Cl(l) -0.32 -2.75 0.35"}, "notes": ["TaF5* is bound differently on the clean face (Ta to 1 Si; F to 1 Ta), so the two faces' values are of unlike states."], "doubts": ["Some of these results are doubtful; see the notes after them."], "notes_on_the_results": {"doubts": ["TaF5*, with the layer, moves an atom of the slab by about 1.29 Å, so it doesn't simply lie on the face as that was cut."]}, "run_times": ["a search for a fragment's layers with the learned potential PET-MAD (108 atoms): 3,490 s on 16 vCPUs (AMD EPYC).", "anneals by molecular dynamics, and relaxations with a learned potential, and not DFT (99 atoms): 97 s on one shared H100.", "relaxations with a learned potential, and not DFT, 2 runs (99 to 105 atoms): 2 s each on one shared H100.", "rev-vdW-DF2 relaxation of a slab in our DFT code, 9 runs (99 to 105 atoms): 101 to 502 s each on 16 vCPUs (AMD EPYC, Intel Xeon).", "rev-vdW-DF2 single point on a slab in our DFT code, with a search for lower electronic states, 8 runs (99 to 105 atoms): 36 to 354 s each on 16 vCPUs (AMD EPYC, Intel Xeon).", "a search for a fragment's poses with the learned potential PET-MAD (93 atoms): 420 s on 16 vCPUs (AMD EPYC).", "a search for a fragment's poses among spectators with the learned potential PET-MAD (105 atoms): 1,456 s on 16 vCPUs (AMD EPYC).", "r²SCAN+rVV10 single point on a slab in our DFT code, with a search for lower electronic states, 5 runs (99 to 105 atoms): 226 to 573 s each on 16 vCPUs (AMD EPYC, Intel Xeon).", "optB88-vdW single point on a slab in our DFT code, with a search for lower electronic states, 5 runs (99 to 105 atoms): 82 to 136 s each on 16 vCPUs (AMD EPYC, Intel Xeon).", "RPBE single point on a slab in our DFT code, with a search for lower electronic states, 5 runs (99 to 105 atoms): 55 to 115 s each on 16 vCPUs (AMD EPYC, Intel Xeon).", "rev-vdW-DF2 force constants of an adsorbate by finite differences in our DFT code (105 atoms): 567 s on 16 vCPUs (AMD EPYC).", "rev-vdW-DF2 relaxation with a molecule's height held in our DFT code, with the learned potential PET-MAD choosing the steps, 2 runs (105 atoms): 232 to 523 s each on 16 vCPUs (AMD EPYC)."]}